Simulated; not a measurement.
{"formula": "CaFe3Ti4O12", "space_group": "Im-3", "property": "Bader charges", "method": {"name": "r²SCAN+U (U = 2.5 eV on Fe and 1.4 eV on Ti), with Bader's analysis of the density", "program": "our DFT code", "known_error": "In our tests on over 100 crystals, our DFT code's and VASP's mean charges of an element differed by 0.01 e in the median, and by about 0.3 e at most, in perchlorates, where our DFT code's match a calculation with all the electrons."}, "notes": ["A Bader charge is not an oxidation state: in a salt it's usually smaller, and in an alloy it also counts how the atoms share the space.", "Our own script averages the atoms' charges, and gives any maximum of the density on a bond between two like atoms of a non-metal or metalloid to those atoms.", "The remaining notes are on the crystal's structure and ground state.", "The measured crystal that matches it was made under high pressure, and may be only metastable at normal pressure.", "In our tests on oxides, the gap in r²SCAN with a U missed measured ones by 0.5 eV on average, and was about as often too wide as too narrow.", "r²SCAN+U can choose the wrong magnetic order, or give one to a crystal that really has none."], "caution": "The crystal's structure or ground state is in some doubt; see the notes after the results.", "values": {"mean_charges_e": {"Ca": 1.62, "Fe": 1.49, "Ti": 2.39, "O": -1.3}, "mean_basin_volumes_Å3": {"Ca": 11.3, "Fe": 10.0, "Ti": 6.7, "O": 11.8}}, "structure": {"cell": {"a": 7.48}, "sites": [["Ca", "2a", 0, 0, 0], ["Fe", "6b", 0, 0.5, 0.5], ["Ti", "8c", 0.25, 0.25, 0.25], ["O", "24g", 0, 0.1882, 0.2986]], "relaxed_in": "r²SCAN+U (U = 2.5 eV on Fe and 1.4 eV on Ti)", "starting_structure": "a measured one from the Crystallography Open Database"}, "ground_state": {"method": "r²SCAN+U", "program": "our DFT code", "energy_above_hull_meV_per_atom": 29, "magnetic_order": "ferromagnetic", "kind_of_order_is_decided_in_this_method": false}, "notes_on_the_results": {"notes": ["The remaining notes are on the crystal's structure and ground state.", "The magnetic order is undecided, since the lowest states are too close to rank with confidence.", "The gap depends on the order: in r²SCAN+U and on the same k-points, another state, with opposed spins and no net moment, has a gap that is 0.12 eV wider."]}, "run_times": {"this_property": ["Our DFT code, r²SCAN+U single point with Bader charges (20 atoms, 6×6×6 k-mesh, spin-polarised): 35 s on 4 vCPUs (AMD EPYC)."]}}